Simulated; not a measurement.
{"formula": "V2NiRh5", "space_group": "I4/mmm", "property": "magnetocrystalline anisotropy and orbital moments", "method": {"name": "r²SCAN with spin–orbit coupling, in the projected form, by second variation, summed by tetrahedra, without the spins' canting", "program": "dft", "known_error": "On 20 ferromagnetic metals in our tests, given their measured structures and orders, it had the measured easy direction for 16 and the anisotropy constant within a factor of two for 10, but another order can reverse its sign. r²SCAN has no unique form for spins that can tilt. On 60 random magnets with small cells, in the DFT code but with smearing, older PAW data and coarser k-meshes, the spin–orbit part in its multicollinear form, which we trust less, differed from the projected form's by a median of 21%, and had the other sign for 6."}, "notes": ["The anisotropy is for 0 K, and includes the dipolar energy. We haven't tested the orbital moments against measurements.", "An element's sites are numbered as they come in the structure.", "The remaining notes are on the crystal's structure and ground state.", "r²SCAN can give a metal moments that are too large, or that the real one lacks, and can choose the wrong order."], "values": {"anisotropy_constant_MJ_per_m3": 0.15, "anisotropy_energy_meV_per_magnetic_atom": 0.095, "easy_axis": "c", "direction_is_clear_of_the_k_point_error": true, "spin_magnetisation_T": 0.09, "orbital_moments_μB": {"spins along c": {"V": -0.003, "Ni": 0.031, "Rh1": 0.003, "Rh2": 0.01}, "spins along a": {"V": -0.005, "Ni": 0.029, "Rh1": 0.005, "Rh2": 0.011}}}, "structure": {"cell": {"a": 5.338, "c": 7.356}, "sites": [["V", "4c", 0, 0.5, 0], ["Ni", "2a", 0, 0, 0], ["Rh", "2b", 0, 0, 0.5], ["Rh", "8f", 0.25, 0.25, 0.25]], "relaxed_in": "r²SCAN", "starting_structure": "a calculated one from the Alexandria database"}, "ground_state": {"method": "r²SCAN", "program": "dft", "energy_above_hull_meV_per_atom": 26, "magnetic_order": "ferromagnetic"}, "notes_on_the_results": {"notes": ["Spin–orbit coupling is added to the collinear state by second variation. In r²SCAN the spin moments within atomic spheres are V −0.20, Ni 0.56, Rh1 0.07, Rh2 0.17 μB.", "The easy axis is c. Spins at right angles to it, along a, cost 0.095 meV per magnetic atom more, so K = 0.146 MJ/m³, to within about 0.040 from the k-points and how they are summed.", "In meV per magnetic atom, the energy along a less that along c is made of +0.058 from spin–orbit coupling in second variation with smearing, +0.036 from removing the smearing and +0.002 from the dipolar fields between the atoms (without a sample's shape). Half the change in each element's spin–orbit energy is V −0.002, Ni +0.029, Rh +0.036. That splits what two elements cause together equally between them, and would add up to the first part if second order were exact. The shares leave out what removing the smearing adds, so they are at best a rough guide to which element causes the anisotropy.", "Orbital moments are means over a site's atoms, projected on orthogonalised (Löwdin) atomic orbitals, in second variation, and positive where parallel to the atom's spin.", "The anisotropy field 2|K|/M would be 4.1 T and the hardness 4.82, but no field, magnetic hardness or energy product is given as a value where μ₀M is under 0.2 T.", "The dipolar part is summed over the spin density of the run without spin–orbit coupling. It leaves out each atom's field on itself, taking an atom to be all the points that lie nearest to it.", "In its projected form, r²SCAN sees the spin density only along the direction that is being tested, so a tilt of the spins away from that direction has no exchange field. Symmetry lets the spins cant when they lie along some of these directions. The projected form leaves out the energy of that canting, which can exceed the whole anisotropy, and reverse its sign.", "The finest k-mesh has 2,744 points. The directions' energies are summed on it by tetrahedra, which have no smearing but converge more slowly with the k-mesh. The density, the spin and orbital moments and the elements' shares have a Gaussian smearing of 0.1 eV. The PAW data and the cutoff, of 528 eV, are the defaults of the DFT code."]}, "run_times": {"this_property": ["r²SCAN single point (8 atoms, 7×7×7 k-mesh, spin-polarised): 23 s on 4 vCPUs (Intel Xeon).", "NumPy and SciPy, dipolar sum over the spin density: 5 s on 4 vCPUs (Intel Xeon).", "r²SCAN single point with force-theorem magnetic anisotropy, continued from the converged state (8 atoms, 7×7×7 k-mesh, 14×14×14 k-mesh for the non-self-consistent bands, spin-polarised): 3.0 min on 4 vCPUs (Intel Xeon).", "Together these used 14 vCPU-minutes."]}}